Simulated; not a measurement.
{"formula": "TlPdInCl6", "space_group": "P312", "property": "band gap", "method": {"name": "HSE06, without phonons or spin–orbit coupling", "program": "dft", "known_error": "In our one test on a magnet of a 4d or 5d metal HSE06's gap was about 2 eV wider than the measured one, and in 44 magnetic insulators of 3d metals it missed by 0.7 eV on average."}, "notes": ["Whether the gap is direct is judged in the zone of the magnetic cell, which is twice as large as the crystal's primitive cell and folds its bands.", "Spin–orbit coupling, which is left out, may change this gap.", "The remaining notes are on the crystal's structure and ground state.", "r²SCAN+rVV10 can choose the wrong magnetic order, or give one to a crystal that really has none."], "values": {"band_gap_eV": 2.38, "gap_type": "indirect", "least_direct_gap_eV": 2.46, "band_gap_with_spin_orbit_eV": null}, "structure": {"cell": {"a": 6.508, "c": 6.962}, "sites": [["Tl", "1a", 0, 0, 0], ["Pd", "1d", "1/3", "2/3", 0.5], ["In", "1f", "2/3", "1/3", 0.5], ["Cl", "6l", 0.0014, 0.3665, 0.707]], "relaxed_in": "r²SCAN+rVV10", "starting_structure": "a calculated one from the Alexandria database"}, "ground_state": {"method": "r²SCAN+rVV10", "program": "dft", "energy_above_hull_meV_per_atom": 49, "band_gap_eV": 1.31, "band_gap_with_spin_orbit_eV": 1.29, "magnetic_order": "antiferromagnetic"}, "notes_on_the_results": {"notes": ["HSE06 with spin–orbit coupling isn't set up here for magnets. The change that the coupling makes in r²SCAN+rVV10 would leave a gap of 2.35 eV, but what it does to this partly filled shell there needn't hold in HSE06."]}, "run_times": {"this_property": ["HSE06 single point with band energies (18 atoms, 18 k-points, bands at 7 k-points, spin-polarised): 5.1 min on 16 vCPUs (Intel Xeon)."]}}